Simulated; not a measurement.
{"formula": "SnSe2", "space_group": "R-3m", "property": "refractive index and optical absorption", "method": {"name": "r²SCAN+rVV10 by independent particles, moved to HSE06's gap, without excitons, local fields, phonons or spin–orbit coupling", "program": "dft", "known_error": "In our tests on 54 crystals with direct gaps over 1.2 eV, it missed the refractive index measured below the gap by 3% on average, while Abbe numbers were about a quarter too high, and absorption near the edge was often only half the measured."}, "notes": ["Local fields would lower the index and the absorption most for light polarised perpendicular to its layers. In our tests on four layered semiconductors, that index less the one within the layers was 0.2 to 0.6 too high, so a large birefringence may be half the real one, and a small one many times too small or of the wrong sign.", "Coordinates of k are in the reciprocal axes of the conventional cell."], "caution": "Some of these results are doubtful; see the notes after them.", "values": {"refractive_index_at_long_wavelengths": 2.91, "electronic_permittivity": 8.49, "refractive_index_at_589_nm": 3.28, "refractive_index_at_589_nm_by_polarisation": {"across c": 3.33, "along c": 3.17}, "birefringence_at_long_wavelengths": 0.186, "birefringence_at_589_nm": 0.161, "abbe_number": null, "onset_of_direct_absorption_at_1_per_μm_eV": 1.76, "onset_above_band_gap_eV": 0.8, "onset_of_direct_absorption_at_10_per_μm_eV": 2.78, "direct_absorption_at_589_nm_per_μm": 2.0, "efficiency_of_an_ideal_solar_cell_0.5_μm_thick_by_direct_absorption_percent": 14.4}, "measured": ["Measured on SnSe2 (P-3m1): electronic permittivity 10.7 (in the basal plane, infrared reflectivity).", "Measured on SnSe2 (P-3m1): electronic permittivity 9.4 (along c, infrared reflectivity).", "Measured on SnSe2 (P-3m1): refractive index 3.26 (at 589 nm, middle principal value).", "Measured on SnSe2 (P-3m1): refractive index 3.26 (in the basal plane).", "Measured on SnSe2 (P-3m1): refractive index 2.88 (along c).", "Measured on SnSe2 (CdI2 type, P-3m1): size of the birefringence 0.38 (single crystal, at 1000 nm)."], "structure": {"cell": {"a": 3.824, "c": 19.027}, "sites": [["Sn", "3a", 0, 0, 0], ["Se", "6c", 0, 0, 0.2506]], "relaxed_in": "r²SCAN+rVV10", "starting_structure": "a calculated one from the Alexandria database"}, "ground_state": {"method": "r²SCAN+rVV10", "program": "dft", "energy_above_hull_meV_per_atom": 6, "magnetic_order": "none"}, "notes_on_the_results": {"notes": ["Every transition is moved up by 0.45 eV, which makes the least direct gap 1.24 eV, as in HSE06. The band gap in HSE06 is 0.96 eV, and without phonons nothing is absorbed between the two.", "The transition across r²SCAN+rVV10's least direct gap, at the zone-boundary point k = (0, 0.5, 1), is forbidden or nearly so: its Kane energy 2|p|²/m is under 0.01 eV. The first transition at that point whose mean Kane energy is 1 eV or more lies 2.02 eV higher.", "Direct absorption that is under 1 per μm, but can still matter in a thick piece, begins at the least direct gap of 1.24 eV.", "Some polarisation reaches 1 per μm at 1.70 eV, and at 2.00 eV all of them do, a spread of 0.31 eV. By axis, it is first reached at 1.70 eV across c and 2.00 eV along c.", "Up to 8 eV, the mean ε₂, smoothed, has peaks of 16 at 4.3 eV and 15 at 5.6 eV.", "Light of 589 nm lies above the direct gap, so the index there is the real part of a complex one, which we haven't tested and which can change fast with the wavelength. The mean index rises by 0.2747 from 656 to 486 nm, for an Abbe number of 8.3, which doesn't count, since the crystal absorbs at or near those wavelengths.", "Sunlight (AM1.5G) offers 50.5 mA/cm² above the band gap of 0.96 eV, of which a film 500 nm thick on a mirror, with no reflection at its front, absorbs 24.0. With only the radiative loss of a perfect absorber with that gap, a film's efficiency would be 14.4%.", "Spin–orbit coupling, which is left out, narrows the least direct gap by 0.12 eV, and may move the onsets by as much.", "The onsets share the error of HSE06's gap. In our tests on 27 semiconductors to which it gave under 1 eV, HSE06 missed the measured gap by 0.2 eV on average.", "The remaining notes are on the crystal's structure and ground state.", "The crystal's relaxation began in space group C2/m with 3 atoms in the primitive cell, and ended within 0.03 Å of the higher symmetry of space group R-3m.", "The crystal lies 6 meV per atom above another structure of this formula, a measured one (COD 1548807) in space group P-3m1.", "At its size, the gap in r²SCAN+rVV10 is typically 20 to 40% too narrow, by our tests, and can be under half the real one."]}, "run_times": {"this_property": ["HSE06 single point with band energies (3 atoms, 196 k-points, bands at 6 k-points): 59 s on 16 vCPUs (Intel Xeon).", "r²SCAN+rVV10 single point with independent-particle optics, 2 runs (3 atoms, 405 k-points): 8 s (1 k-point for the optics, 6 empty bands) and 3.1 min (16 empty bands) on 4 vCPUs (AMD EPYC).", "Together these used 29 vCPU-minutes."]}}